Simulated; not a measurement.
{"material": "amorphous Si₄₈B₂₉H₂₃ at 2.258 g/cm³", "nominal_atomic_percent": {"B": 29.0, "H": 23.0, "Si": 48.0}, "how_its_cells_were_made": "Learned potentials (NEPs) cooled 6 melts of about 119 atoms (starting temperature 2100 to 2400 K) at 4.6 to 5.3 K/ps, at the stated density. Of several coolings of each, the amorphous one of lowest energy was annealed by the learned potential PET-MAD. The amorphous ones were 6 from NEP89. VASP, in r²SCAN+rVV10 without spin, then relaxed each glass's atoms at 0 K. Springs hindered gas molecules from forming while it was hot. The density is an input. So fast a quench leaves far more dangling bonds than a real film has, and the composition may really crystallise or unmix.", "cell": "Number 5 of 6. One cell's values scatter about the glass's.", "atoms_in_the_cell": {"B": 35, "H": 27, "Si": 57}, "structure": {"method": "A learned potential's quench, last relaxed in r²SCAN+rVV10 by our DFT code.", "cubic_cell_side_angstrom": 11.385, "positions_angstrom": {"B": [[3.22, 6.35, 11.17], [4.22, 3.87, 0.75], [3.51, 5.39, 1.24], [1.58, 1.69, 9.19], [8.4, 0.82, 9.46], [10.07, 1.47, 6.84], [4.41, 3.89, 10.38], [7.29, 2.22, 6.07], [4.33, 7.97, 7.32], [0.36, 11.16, 1.18], [4.61, 6.7, 0.82], [8.88, 1.66, 5.57], [0.47, 1.2, 3.96], [9.69, 1.77, 8.57], [4.8, 6.7, 10.44], [6.8, 1.28, 8.92], [9.48, 5.2, 11.23], [3.38, 10.86, 8.18], [7.79, 10.72, 6.8], [9.21, 0.07, 6.0], [5.5, 5.16, 9.98], [2.98, 4.6, 11.12], [7.36, 11.11, 8.42], [3.78, 5.42, 9.78], [6.91, 2.57, 7.75], [5.67, 0.97, 2.53], [10.92, 11.14, 2.98], [7.57, 0.54, 5.55], [1.17, 0.18, 2.71], [3.81, 9.3, 8.05], [6.04, 5.98, 0.07], [8.09, 2.45, 9.08], [6.56, 0.79, 7.15], [5.78, 4.22, 0.05], [5.25, 5.16, 1.42]], "H": [[8.65, 0.43, 10.56], [7.11, 6.49, 0.13], [9.25, 1.98, 4.51], [4.01, 2.83, 1.28], [3.27, 5.46, 8.71], [4.7, 7.71, 1.45], [10.43, 5.87, 10.88], [2.79, 5.42, 2.19], [6.48, 9.14, 11.08], [1.98, 10.75, 3.09], [11.38, 0.62, 0.42], [8.09, 3.3, 9.9], [8.58, 5.18, 10.42], [1.9, 4.11, 10.97], [4.34, 2.92, 9.7], [10.21, 8.63, 1.47], [6.38, 5.15, 9.09], [9.91, 10.77, 5.33], [2.27, 2.59, 8.76], [4.53, 6.96, 7.95], [2.28, 7.07, 11.07], [6.77, 3.51, 0.16], [11.25, 10.08, 0.92], [6.84, 10.18, 8.95], [8.74, 9.74, 9.65], [5.82, 5.05, 2.46], [5.08, 7.67, 9.84]], "Si": [[0.05, 5.89, 2.21], [1.51, 9.33, 0.27], [3.38, 9.6, 10.04], [1.53, 0.19, 7.86], [8.67, 2.02, 1.32], [6.41, 1.8, 0.9], [6.96, 5.61, 6.22], [0.0, 8.54, 10.1], [5.37, 10.13, 11.12], [5.79, 4.22, 7.71], [0.5, 1.88, 6.02], [7.84, 7.54, 2.6], [11.08, 9.21, 3.71], [2.48, 0.19, 0.98], [11.33, 9.92, 8.24], [3.84, 0.15, 4.99], [8.81, 9.11, 1.2], [0.84, 6.82, 8.79], [2.0, 2.09, 2.66], [8.81, 3.07, 7.2], [0.58, 3.67, 1.64], [9.45, 11.14, 8.05], [5.45, 0.96, 10.36], [9.15, 8.1, 4.46], [2.18, 5.66, 5.74], [6.99, 3.74, 4.75], [6.45, 8.88, 3.96], [7.75, 8.75, 6.3], [2.29, 7.57, 7.11], [8.57, 7.41, 8.22], [9.09, 5.63, 1.78], [9.06, 8.45, 10.32], [10.2, 6.36, 5.52], [4.07, 6.08, 4.47], [2.78, 7.91, 3.73], [11.22, 2.52, 9.63], [1.76, 3.72, 6.93], [3.07, 0.7, 10.11], [8.66, 3.67, 3.04], [3.98, 3.04, 6.83], [4.27, 9.62, 3.7], [4.56, 0.71, 7.09], [4.2, 1.88, 3.5], [1.08, 7.97, 2.18], [0.14, 4.61, 8.49], [1.32, 8.91, 5.4], [10.81, 7.85, 7.23], [9.38, 5.32, 7.41], [10.9, 3.1, 3.71], [10.23, 3.31, 0.15], [7.07, 11.34, 3.68], [4.68, 3.81, 4.64], [5.53, 7.46, 5.77], [4.59, 10.82, 1.78], [0.4, 5.19, 4.37], [1.63, 11.27, 5.47], [9.03, 11.29, 2.28]]}}, "density": {"method": "It's an input.", "g_per_cm3": 2.26}, "pressure": {"method": "The static pressure at that density, in r²SCAN+rVV10 by our DFT code.", "known_error": "It was within 1.5 GPa of VASP's in 19 films. It depends on the quench, and isn't a prediction of a deposited film's stress.", "gpa": 3.1}, "thermal_conductivity": {"method": "Calculated by the harmonic theory of Allen and Feldman, in r²SCAN+rVV10 without spin, by our plane-wave PAW DFT code. That relaxed the cell's atoms again at its volume, to 0.003 eV/Å, and found its force constants by perturbation theory, at 500 eV and the k-point (¼, ¼, ¼). They were interpolated to 4×4×4 wavevectors. The long-ranged forces of the Born charges are left out in this cell, where the filled and empty levels at that k-point, which may be a defect's, lie within 0.5 eV, and the levels there are smeared by 0.05 eV. A mode's diffusivity sums its couplings to the others by the heat flux, and we gave that sum's delta function a Gaussian's standard deviation of 1.4 meV, which is four spacings of the lower half of the modes. The modes have Bose–Einstein statistics, and the structure is frozen at every temperature. Anharmonicity, the long free paths of sound waves, any electrons' heat and a film's interfaces are left out.", "known_error": "It failed its check, and can read far too low. For 17 films of silicon nitride, silicon and carbon at room temperature, it gave a median 0.7 of the measured value, and 0.4 to 1.0 for eight in ten. It told them apart no better than one constant does. Hydrogenated silicon came out at a third of the measured value, and a bulk diamond-like carbon at under a tenth. Three carbon films read 0.8 to 1.5 at room temperature, and 0.4 to 0.9 at 100 K.", "cautions": ["Some of these results are doubtful; see the notes after them."], "at_300_k_w_per_m_k": 0.589, "along_x_y_and_z_at_300_k_w_per_m_k": [0.59, 0.647, 0.531], "by_temperature_w_per_m_k": {"100 K": 0.346, "150 K": 0.456, "200 K": 0.522, "250 K": 0.563, "300 K": 0.589, "400 K": 0.62, "500 K": 0.636, "600 K": 0.645}, "notes_on_the_results": {"cautions": ["In this cell, halving or doubling the Gaussian changes the value at 100 K by 13%."]}}, "run_times": ["r²SCAN+rVV10 relaxation, perturbation theory and Allen–Feldman sums in our DFT code (119 atoms): 630 s on 16 vCPUs (AMD EPYC)."]}